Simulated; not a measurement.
{"formula": "ThSb2", "space_group": "P4/nmm", "property": "orbital make-up of the electronic states", "method": {"name": "r²SCAN+rVV10, with Löwdin's projections of the states", "program": "our DFT code", "known_error": "In our tests on 61 crystals, our DFT code and VASP agreed within 0.05 eV on a centre and 1 point on a share nine times in ten, but another choice of orbitals often changes a share by 10 to 60% of itself, and typically moves a centre by 0.1 eV, or by 0.3 for an early metal's d and 0.7 for a metal's p."}, "notes": ["Our DFT code projects the states on free atoms' orbitals, made orthogonal by Löwdin's method, and our own script averages over energy, so counts and shares are approximate.", "A shell's centre is the mean energy of the middle 80% of its filled states, over all its element's atoms, and its marks are the means around their 10% and 90% points. Its count includes its share of the bonds, so a formally empty shell has one too.", "Energies are from the Fermi level, and states are counted down to −12 eV, or −17 for Th 6d, Sb 5s and Sb 5p. A shell may have gaps between its marks, so its centre is a mean and needn't be a level. Weight in a distant band can pull a mark far out, and the centre too.", "Densities of states are of both spins, and are converged to about 5%, except beside narrow peaks and in dips. Those at the Fermi level are averaged over about 0.1 eV, so beside a steep edge they take in its tail.", "The rest of the states lies in shells that aren't named, such as most elements' outer s, or in no orbital, as between the atoms. Most metals' empty p shells aren't projected on, so their neighbours' counts and shares take in part of that weight.", "The d shell of Th is wide enough to take in part of the neighbours' states, so its weight in the filled states and at the Fermi level can be too high.", "The f shell of Th is empty in the free atom, so its count is mixed in from other states, and its weight in the filled states and at the Fermi level depends much on the projection.", "These states are calculated without spin–orbit coupling, which would split Sb 5p, Th 5f and Th 6d."], "values": {"filled_shells": {"Th 6d": {"electrons_per_atom": 2.7, "centre_eV": null, "lower_mark_eV": null, "upper_mark_eV": -0.9}, "Th 5f": {"electrons_per_atom": 0.5, "centre_eV": -1.27, "lower_mark_eV": -4.5, "upper_mark_eV": -0.3}, "Sb 5s": {"electrons_per_atom": 1.6, "centre_eV": -8.96, "lower_mark_eV": -10.8, "upper_mark_eV": -5.9}, "Sb 5p": {"electrons_per_atom": 3.4, "centre_eV": -2.33, "lower_mark_eV": -5.0, "upper_mark_eV": -0.7}}, "states_at_the_fermi_level_per_eV_per_atom": 0.34, "mean_states_per_eV_per_atom_in_ranges_from_the_fermi_level": {"−1.5 to 0 eV": 0.7, "−0.3 to 0 eV": 0.37, "0 to 0.3 eV": 0.31, "0 to 1.5 eV": 0.35}, "shares_at_the_fermi_level_percent": {"Sb 5p": 61, "Th 5f": 18, "Th 6d": 13, "Sb 5s": 4, "the rest": 4}, "states_at_the_fermi_level_per_eV_per_atom_of_its_element": {"Th 6d": 0.13, "Th 5f": 0.18, "Sb 5s": 0.022, "Sb 5p": 0.31}}, "structure": {"origin_choice": 2, "cell": {"a": 4.388, "c": 9.179}, "sites": [["Th", "2c", 0.25, 0.25, 0.2773], ["Sb", "2a", 0.75, 0.25, 0], ["Sb", "2c", 0.25, 0.25, 0.6331]], "relaxed_in": "r²SCAN+rVV10", "starting_structure": "a measured one from the Crystallography Open Database"}, "ground_state": {"method": "r²SCAN+rVV10", "program": "our DFT code", "energy_above_hull_meV_per_atom": 0, "magnetic_order": "none"}, "notes_on_the_results": {"notes": ["Part of Th 6d lies far down, among the s bands, which pull its lower mark down to −8.4 eV, and can pull its centre too, which comes out at −2.78 eV, so neither is given as a value.", "Within 1.5 eV of the Fermi level the density of states, per eV and atom and averaged over about 0.1 eV, is highest (1.25) at the lower end of that range. Within 1.5 eV of the Fermi level it is lowest (0.22) at +0.95 eV."]}, "run_times": {"this_property": ["Our DFT code, r²SCAN+rVV10 single point with density of states (6 atoms, 256 k-points, 1,575-point k-mesh for the density of states): 14 s on 16 vCPUs (AMD EPYC)."]}}